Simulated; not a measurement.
{"formula": "Mg7SCl12", "space_group": "R-3", "property": "relaxed structure and formation energy", "method": {"name": "r²SCAN", "program": "dft", "known_error": "On oxides and halides in our tests, it missed measured formation enthalpies by 0.07 eV per atom and volumes by 1% on average. Its competing phases and elements may have used any of our builds. Put on one zero, their energies agreed within 0.13 meV per atom in nine of ten, but about one magnetic run in fifty ended in another state."}, "notes": ["A learned potential took the relaxation's first steps, and DFT finished it. No distortion of lower symmetry was looked for, except any that an order of spins or orbitals brings, so the crystal may be unstable against one.", "The hull is built from a list of measured and predicted phases of these elements, in the same method. Most of those were relaxed by a learned potential and then loosely by DFT, which in a few left the potential's cell as it was.", "A label such as Mg1 counts that element's sites, in the structure's order.", "The formation energy is relative to hcp Mg, orthorhombic S₈ and Cl₂ molecules.", "Our list of phases has no other structure of this formula, so none was compared.", "The gap of a halide in r²SCAN is typically 25 to 35% too narrow, by our tests."], "structure": {"cell": {"a": 13.079, "c": 8.903}, "sites": [["Mg", "3a", 0, 0, 0], ["Mg", "18f", 0.0485, 0.1814, 0.3303], ["S", "3b", 0, 0, 0.5], ["Cl", "18f", 0.0296, 0.5844, 0.1581], ["Cl", "18f", 0.0497, 0.1705, 0.8303]], "relaxed_in": "r²SCAN", "before_relaxation": {"source": "a calculated one from the Alexandria database", "space_group": "R-3", "cell": {"a": 13.261, "c": 8.966}, "sites": [["Mg", "3a", 0, 0, 0], ["Mg", "18f", 0.049, 0.1814, 0.3315], ["S", "3b", 0, 0, 0.5], ["Cl", "18f", 0.0298, 0.5831, 0.1572], ["Cl", "18f", 0.0501, 0.1689, 0.829]]}}, "values": {"formation_energy_eV_per_atom": -2.085, "energy_above_hull_meV_per_atom": 30, "cohesive_energy_eV_per_atom": 3.61, "band_gap_eV": 5.69, "gap_is_direct": true, "least_direct_gap_eV": 5.69, "density_g_per_cm3": 2.37, "volume_Å3_per_atom": 21.98, "magnetic_order": "none", "dimensions_of_bonding": 3, "is_polar": false, "nearest_neighbours_Å": {"Mg–Cl": 2.47, "Mg–S": 2.61}, "neighbours": {"Mg1": "6 Cl at 2.50 Å [MgCl₆ octahedron]", "Mg2": "5 Cl at 2.47 to 2.57 Å and 1 S at 2.61 Å [MgCl₅S octahedron, angles 87 to 96°]", "S": "6 Mg at 2.61 Å", "Cl1": "3 Mg (1 at 2.47, 1 at 2.50 and 1 at 2.57 Å)", "Cl2": "3 Mg (1 at 2.47, 1 at 2.50 and 1 at 2.55 Å)"}, "shortest_distances_of_other_pairs_Å": {"Mg–Mg": 3.61}, "lowest_mixture_of_other_formulas": [{"formula": "MgCl2", "space_group": "R-3m", "share_of_atoms": 0.9, "formation_energy_eV_per_atom": -2.164, "structure_is_from": "the Materials Project"}, {"formula": "MgS", "space_group": "Fm-3m", "share_of_atoms": 0.1, "formation_energy_eV_per_atom": -1.677, "structure_is_from": "the Materials Project"}], "energy_above_that_mixture_meV_per_atom": 30}, "notes_on_the_results": {"notes": ["Through its 6 Cl, Mg1 shares edges with 6 Mg. Through its 1 S and 5 Cl, Mg2 shares edges with 6 Mg, and corners with 3 Mg (Mg–Cl/S–Mg 173 to 180°).", "No moments survive from a start with parallel spins.", "The band gap is direct, at Γ."]}, "run_times": {"relaxation_and_ground_state": ["The learned potential PET-MAD, first guess at the structure, which DFT may not use (20 atoms): 16 s on 4 vCPUs (AMD EPYC).", "r²SCAN single point (20 atoms, 3×3×3 k-mesh, spin-polarised): 32 s on 4 vCPUs (Intel Xeon).", "r²SCAN single point (20 atoms, 5×5×5 k-mesh): 10 s on 16 vCPUs (Intel Xeon).", "r²SCAN relaxation (20 atoms, 3×3×3 k-mesh, 4 steps): 9 s on 16 vCPUs (Intel Xeon).", "r²SCAN single point with band energies (20 atoms, 3×3×3 k-mesh, bands at 47 k-points): 12 s on 16 vCPUs (Intel Xeon).", "r²SCAN single point with band energies (20 atoms, 3×3×3 k-mesh, bands at 13 k-points): 14 s on 4 vCPUs (Intel Xeon).", "Together these used 12 vCPU-minutes."]}}